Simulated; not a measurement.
{"formula": "SnGeSe2", "space_group": "Pmn2_1", "property": "orbital make-up of the electronic states", "method": {"name": "r²SCAN+rVV10, with Löwdin's projections of the states", "program": "our DFT code", "known_error": "In our tests on 61 crystals, our DFT code and VASP agreed within 0.05 eV on a centre and 1 point on a share nine times in ten, but another choice of orbitals often changes a share by 10 to 60% of itself, and typically moves a centre by 0.1 eV, or by 0.3 for an early metal's d and 0.7 for a metal's p."}, "notes": ["Our DFT code projects the states on free atoms' orbitals, made orthogonal by Löwdin's method, and our own script averages over energy, so counts and shares are approximate.", "A shell's centre is the mean energy of the middle 80% of its filled states, over all its element's atoms, and its marks are the means around their 10% and 90% points. Its count includes its share of the bonds, so a formally empty shell has one too.", "Energies are from the valence-band top, and states are counted down to −17 eV. A shell may have gaps between its marks, so its centre is a mean and needn't be a level. Weight in a distant band can pull a mark far out, and the centre too.", "The shares of the highest filled and the lowest empty state are means over any states that are degenerate with them. Those within 0.3 eV can differ, since a flatter band nearby can outweigh that state.", "The rest of the states lies in shells that aren't named, such as most elements' outer s, or in no orbital, as between the atoms.", "These states are calculated without spin–orbit coupling, which would split Se 4p and Sn 5p."], "caution": "The crystal's structure or ground state is in some doubt; see the notes after the results.", "structure": {"cell": {"a": 3.957, "b": 11.177, "c": 4.582}, "sites": [["Sn", "2a", 0, 0.1385, 0], ["Ge", "2a", 0, 0.6231, 0.2657], ["Se", "2a", 0, 0.4015, 0.4047], ["Se", "2a", 0, 0.8943, 0.9075]], "relaxed_in": "r²SCAN+rVV10", "starting_structure": "a calculated one from the Open Quantum Materials Database"}, "values": {"filled_shells": {"Sn 5s": {"electrons_per_atom": 1.8, "centre_eV": -5.87, "lower_mark_eV": -9.4, "upper_mark_eV": -1.0}, "Sn 5p": {"electrons_per_atom": 1.9, "centre_eV": null, "lower_mark_eV": null, "upper_mark_eV": -1.1}, "Ge 4s": {"electrons_per_atom": 1.8, "centre_eV": -7.3, "lower_mark_eV": -11.2, "upper_mark_eV": -1.5}, "Ge 4p": {"electrons_per_atom": 2.0, "centre_eV": null, "lower_mark_eV": null, "upper_mark_eV": -1.5}, "Se 4p": {"electrons_per_atom": 4.4, "centre_eV": -3.17, "lower_mark_eV": -6.8, "upper_mark_eV": -1.1}}, "shares_within_0.3_eV_of_the_valence_band_top_percent": {"Se 4p": 58, "Sn 5s": 20, "Sn 5p": 12, "Ge 4s": 4, "Ge 4p": 3, "the rest": 3}, "shares_within_0.3_eV_of_the_conduction_band_bottom_percent": {"Sn 5p": 37, "Ge 4p": 23, "Se 4p": 17, "Ge 4s": 5, "Sn 5s": 3, "the rest": 14}, "shares_of_the_highest_filled_state_percent": {"Se 4p": 65, "Sn 5s": 22, "Sn 5p": 8, "Ge 4s": 3, "Ge 4p": 1, "the rest": 2}, "shares_of_the_lowest_empty_state_percent": {"Sn 5p": 44, "Ge 4p": 18, "Se 4p": 15, "Ge 4s": 4, "Sn 5s": 1, "the rest": 17}}, "ground_state": {"method": "r²SCAN+rVV10", "program": "our DFT code", "energy_above_hull_meV_per_atom": 23, "magnetic_order": "none"}, "notes_on_the_results": {"notes": ["Part of Sn 5p lies far down, among the s bands, which pull its lower mark down to −12.5 eV, and can pull its centre too, which comes out at −4.07 eV, so neither is given as a value.", "Part of Ge 4p lies far down, among the s bands, which pull its lower mark down to −12.0 eV, and can pull its centre too, which comes out at −4.11 eV, so neither is given as a value.", "The remaining notes are on the crystal's structure and ground state.", "At its size, the gap in r²SCAN+rVV10 is typically 20 to 40% too narrow, by our tests, and can be under half the real one."]}, "run_times": {"this_property": ["Our DFT code, r²SCAN+rVV10 single point with density of states (8 atoms, 168 k-points, 840-point k-mesh for the density of states): 28 s on 16 vCPUs (AMD EPYC)."]}}